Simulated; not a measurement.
{"formula": "Ta7Ir6", "space_group": "R-3m", "property": "relaxed structure and formation energy", "method": {"name": "r²SCAN", "program": "our DFT code", "known_error": "On alloys and other crystals with few anions or none in our tests, it missed measured formation enthalpies by 0.05 eV per atom and volumes by 1.5% on average. Its competing phases and elements may have used any of our builds. Put on one zero, their energies agreed within 0.13 meV per atom in nine of ten, but about one magnetic run in fifty ended in another state."}, "notes": ["A learned potential took the relaxation's first steps, and DFT finished it. No distortion of lower symmetry was looked for, except any that an order of spins or orbitals brings, so the crystal may be unstable against one.", "The values with spin–orbit coupling rest on a further run, with no atom moved. All the others leave it out. In our tests on six compounds, our DFT code and VASP differed by 0.01 eV per atom on average in the coupling's effect on the formation energy.", "The hull is built from a list of measured and predicted phases of these elements, in the same method. Most of those were relaxed by a learned potential and then loosely by DFT, which in a few left the potential's cell as it was.", "In our tests the cohesive energies of 22 transition metals missed by 0.4 eV per atom on average, and a compound carries its elements' errors in proportion.", "The states at the Fermi level are averaged over about 0.1 eV.", "A label such as Ta1 counts that element's sites, in the structure's order.", "The formation energy is relative to bcc Ta and fcc Ir.", "Our list of phases has no other structure of this formula, so none was compared."], "caution": "Some of these results are doubtful; see the notes after them.", "structure": {"cell": {"a": 5.255, "c": 26.746}, "sites": [["Ta", "3a", 0, 0, 0], ["Ta", "6c", 0, 0, 0.1661], ["Ta", "6c", 0, 0, 0.3462], ["Ta", "6c", 0, 0, 0.4506], ["Ir", "18h", 0.1641, 0.8359, 0.7459]], "relaxed_in": "r²SCAN", "before_relaxation": {"source": "a guess, made by putting other elements into another crystal's structure, and relaxing or resizing it with learned potentials", "space_group": "R-3m", "cell": {"a": 5.297, "c": 26.443}, "sites": [["Ta", "3a", 0, 0, 0], ["Ta", "6c", 0, 0, 0.166], ["Ta", "6c", 0, 0, 0.3449], ["Ta", "6c", 0, 0, 0.4503], ["Ir", "18h", 0.1641, 0.8359, 0.7463]]}}, "values": {"formation_energy_eV_per_atom": -0.575, "energy_above_hull_meV_per_atom": 60, "cohesive_energy_eV_per_atom": 8.15, "band_gap_eV": 0.0, "states_at_fermi_level_per_eV_per_atom": 0.84, "unenhanced_sommerfeld_coefficient_mJ_per_K2_per_mol_of_atoms": 1.97, "density_g_per_cm3": 18.84, "volume_Å3_per_atom": 16.4, "magnetic_order": "none", "formation_energy_with_spin_orbit_eV_per_atom": -0.599, "band_gap_with_spin_orbit_eV": 0.0, "states_at_fermi_level_with_spin_orbit_per_eV_per_atom": 0.66, "dimensions_of_bonding": 3, "is_polar": false, "nearest_neighbours_Å": {"Ir–Ir": 2.59, "Ta–Ir": 2.62, "Ta–Ta": 2.64}, "neighbours": {"Ta1": "6 Ir at 2.62 Å and 6 Ta at 3.05 Å [icosahedron]", "Ta2": "6 Ir at 2.79 Å and 9 Ta (3 at 3.03, 3 at 3.30 and 3 at 3.32 Å)", "Ta3": "7 Ta (1 at 2.79, 3 at 3.05 and 3 at 3.11 Å) and 9 Ir (3 at 2.88 and 6 at 3.17 Å)", "Ta4": "8 Ta (2 at 2.64 to 2.79 and 6 at 3.30 to 3.32 Å) and 6 Ir at 2.82 Å", "Ir": "4 Ir (2 at 2.59 and 2 at 2.67 Å) and 8 Ta at 2.62 to 3.17 Å [icosahedron]"}, "lowest_mixture_of_other_formulas": [{"formula": "TaIr", "space_group": "Cmcm", "share_of_atoms": 0.846, "formation_energy_eV_per_atom": -0.652, "structure_is_by_analogy": true}, {"formula": "Ta3Ir", "space_group": "Pm-3n", "share_of_atoms": 0.154, "formation_energy_eV_per_atom": -0.542, "structure_is_by_analogy": true}], "energy_above_that_mixture_meV_per_atom": 60}, "notes_on_the_results": {"notes": ["The TaIr in the mixture lies 11 meV per atom below a measured form, which is in space group Pmma (COD 1523600).", "The relaxed crystal is itself among the listed phases, one built by analogy with a form of Ta₇Co₆.", "No lower state came from starting with parallel or opposed spins.", "Spin–orbit coupling's change in the states at the Fermi level is so large that it may come from a sharp peak in the density of states, and is then unreliable."]}, "run_times": {"relaxation_and_ground_state": ["The learned potential PET-MAD, first guess at the structure, which DFT may not use (13 atoms): 10 s on 4 vCPUs (AMD EPYC).", "Our DFT code, r²SCAN single point, 16 runs (13 atoms): from 11 s (196 k-points, light settings) to 45 s (196 k-points, spin-polarised, light settings) on 4 vCPUs (Intel Xeon), summing to 8.3 min.", "Our DFT code, r²SCAN single point, 5 runs (spin-polarised, light settings): from 10 s (26 atoms, 98 k-points) to 16 s (26 atoms, 100 k-points) on 16 vCPUs (AMD EPYC), summing to 66 s.", "Our DFT code, r²SCAN relaxation, 2 runs (13 atoms): 10 s (196 k-points, 5 steps) and 14 s (500 k-points, 3 steps) on 16 vCPUs.", "Our DFT code, r²SCAN single point with band energies (13 atoms, 256 k-points, bands at 150 k-points): 29 s on 16 vCPUs (Intel Xeon).", "Our DFT code, r²SCAN single point with density of states (13 atoms, 108 k-points, 864-point k-mesh for the density of states): 7 s on 16 vCPUs (AMD EPYC).", "Our DFT code, r²SCAN+SOC single point with density of states (13 atoms, 108 k-points, 864-point k-mesh for the density of states): 18 s on 16 vCPUs (AMD EPYC).", "Together these used 72 vCPU-minutes."]}}